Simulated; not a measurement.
{"formula": "CdO", "space_group": "Fm-3m", "property": "relaxed structure and ground state", "method": {"name": "PBE+D3", "program": "dft", "in_general": "The crystal is relaxed with density functional theory in a plane-wave PAW code, using PBE+D3, with spin. That is PBE, a GGA functional, with the D3(BJ) correction for dispersion forces. DFT starts from a learned potential's guess (PET-MAD or PET-OMat) where that lies near the starting structure, and from the starting structure too where the guess goes far. A few collinear magnetic orders are tried wherever a moment survives, and the relaxation keeps the starting symmetry unless such an order lowers it. All this is at 0 K, for perfectly ordered crystals, without zero-point energy, spin–orbit coupling or a Hubbard U."}, "values": {"volume_Å3_per_atom": 13.2, "density_g_per_cm3": 8.08, "formation_energy_eV_per_atom": -1.075, "band_gap_eV": 0.0, "magnetic_order": "none"}, "structure": {"cell": {"a": 4.727}, "sites": [["Cd", "4a", 0, 0, 0], ["O", "4b", 0.5, 0.5, 0.5]], "relaxed_in": "PBE+D3", "starting_structure": "a measured one from the Crystallography Open Database", "before_relaxation": {"space_group": "Fm-3m", "cell": {"a": 4.696}, "sites": [["Cd", "4a", 0, 0, 0], ["O", "4b", 0.5, 0.5, 0.5]]}}, "measured": ["Measured at an unlisted temperature: a = 4.696 Å (Zhang, Physics and Chemistry of Minerals, 1999; COD 9006671). The relaxed volume is 2.0% larger."], "notes_on_the_results": {"notes": ["Relaxed CdO: space group Fm-3m, 2 atoms in the primitive cell, 13.20 Å³ per atom, 8.08 g/cm³", "Neighbours: Cd has 6 O at 2.36 Å [CdO₆ octahedron]. O has 6 Cd at 2.36 Å. The shortest Cd–Cd distance is 3.34 Å.", "Formation energy: −1.075 eV per atom, from hcp Cd (space group P6_3/mmc) and O₂ molecules.", "Magnetism: no moments. No lower state came from starting with parallel spins.", "Band gap (PBE+D3): none, as the valence and conduction bands overlap, by at least 0.44 eV. The density of states at the Fermi level, averaged over about 0.1 eV, is 0.04 per eV per atom."]}, "run_times": {"this_calculation": ["PBE+D3 single point, 4 runs (2 atoms): from 1 s (7×7×7 k-mesh, spin-polarised) to 2 s (9×9×9 k-mesh, spin-polarised, light settings) on 4 vCPUs, summing to 5 s.", "PBE+D3 relaxation, 2 runs (2 atoms): 3 s (15×15×15 k-mesh, 4 steps) and 4 s (20×20×20 k-mesh, 3 steps) on 4 vCPUs (Intel Xeon).", "PBE+D3 single point with band energies, 3 runs (2 atoms, 12×12×12 k-mesh): from 1 s (bands at 5 k-points) to 4 s (bands at 756 k-points) on 4 vCPUs (AMD EPYC), summing to 9 s.", "s-dftd3, D3 dispersion energies at several volumes (2 atoms): 1 s on 4 vCPUs (Intel Xeon).", "Together these used 88 vCPU-seconds."]}}